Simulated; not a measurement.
{"formula": "BN", "space_group": "P6_3mc", "property": "point defect", "of": {"defect": "Si on N's site"}, "method": {"name": "HSE06 supercell at one k-point, with the atoms held where r²SCAN left them after a search in PBEsol, and corrected for its size", "program": "VASP 6.6.1, with our DFT code for the band gap and the permittivities, and pydefect 0.10.1 for the correction", "known_error": "Only two deep acceptors' levels were checked, which were 0.06 and 0.13 eV deeper than measured; it binds localised holes less deeply than our study in r²SCAN, by up to 2 eV in the widest gaps."}, "notes": ["Charges from +3 to −1 were calculated, in a supercell of 128 atoms whose images lie 9.8 Å apart. There, at one mean-value k-point, away from Γ, VASP relaxed 15 defect structures with PBEsol, and then, with r²SCAN, the best at each charge that the defect held. A relaxation stops, often at its first step in the second functional, once it is predicted to gain under 4 meV more in the first or 8 meV in the second, and that gain is counted. One that runs out of steps may have up to 50 meV left. The size correction (after Kumagai and Oba) uses a static permittivity of 6.7 to 7.2 by axis.", "VASP then ran HSE06 on six of the defect's structures and on the perfect cell, with the atoms held. Those are the states that were stable in r²SCAN or might become so, and the hybrid hasn't tested any other charge. The valence-band top is the perfect cell's highest level, moved by r²SCAN's step from its k-point to the true top, and the gap of 6.5 eV is HSE06's by our DFT code.", "Each charge's spin was chosen at a k-point that splits degenerate levels, and in PBEsol unless another came close there, so a higher one may be the true one. Only the nearest neighbours are listed, so longer bonds may be left out.", "The remaining notes are on the crystal's structure and ground state.", "The gap in r²SCAN is typically 20 to 30% too narrow, by our tests."], "caution": "Some of these results are doubtful; see the notes after them.", "structure": {"cell": {"a": 2.544, "c": 4.208}, "sites": [["B", "2b", "1/3", "2/3", 0], ["N", "2b", "1/3", "2/3", 0.3746]], "relaxed_in": "r²SCAN", "starting_structure": "a calculated one from the Materials Project"}, "values": {"host_band_gap_eV": 6.53, "stable_charges": null, "transition_levels": [{"charges": "+2/+1", "above_valence_band_eV": null, "below_conduction_band_eV": null}, {"charges": "+1/0", "above_valence_band_eV": null, "below_conduction_band_eV": null}, {"charges": "0/-1", "above_valence_band_eV": 2.78, "below_conduction_band_eV": 3.75}]}, "ground_state": {"method": "r²SCAN", "program": "our DFT code", "energy_above_hull_meV_per_atom": 78, "magnetic_order": "none"}, "notes_on_the_results": {"notes": ["The study in r²SCAN has these doubts. At a charge of +1 the second hole comes out 1.08 eV less deep than the first, but from plain r²SCAN, which tends to spread such carriers. So that charge may well lie lower, and its energy and levels aren't settled. Whether a charge more positive than +1 is stable isn't known, since that turns on an energy that this method can't give. The hybrid ran only on its structures, so a level beside a charge of +1 isn't settled here either.", "As the Fermi level rises through the gap, the defect's charge seems to go from +2 to +1, then 0, then −1. (+2/+1) isn't settled, and came out 0.69 eV above the valence-band top and 5.84 eV below the conduction-band bottom. (+1/0) isn't settled, and came out 1.71 eV above the valence-band top and 4.82 eV below the conduction-band bottom. (0/−1) lies 2.78 eV above the valence-band top and 3.75 eV below the conduction-band bottom.", "Counting from the valence-band top, the study from r²SCAN's energies, in the same gap, has (+3/+2) at 0.04 eV; (+2/+1) at 0.85 eV; (+1/0) unsettled at 1.89 eV; (0/−1) at 2.97 eV. That study's energy at a charge of 0 isn't plain r²SCAN's, whose self-interaction tends to spread a carrier. The trapped hole's energy is taken from its orbital, as calculated in the same structure without that carrier. Not all of that study's levels are settled.", "At a charge of −1, it has 4 B at 1.79 Å, where N had 4 B at 1.56 Å. At a charge of 0, with one unpaired electron and 58% of the atoms' spin on one B and one Si, it has 4 B at 1.79 to 1.88 Å, where N had 4 B at 1.56 Å. At a charge of +1, with two unpaired electrons and 62% of the atoms' spin on one Si and three B, it has 4 B at 1.77 to 1.86 Å, where N had 4 B at 1.56 Å. At a charge of +2, with three unpaired electrons, it has 4 B at 1.88 Å, where N had 4 B at 1.56 Å.", "At a charge of +1, HSE06 leaves a force of 1.3 eV/Å, net of any in the perfect cell, on an atom, so that state might gain up to some tenths of an eV by relaxing. With self-interaction taken out, the study in r²SCAN traps a hole 2.97 eV from the valence-band top, at a charge of 0. Methods can differ by half an eV or more on such a carrier, even on one structure.", "In r²SCAN another spin lay about as low at a charge of +2. The hybrid wasn't run with that spin, so such a charge may be more stable than it seems here.", "HSE06 often makes so wide a gap too narrow, by a few tenths of an eV or, in the widest, by over 2 eV, so levels may lie further from one edge or both than is given, and one just inside the true gap may be missed.", "The remaining notes are on the crystal's structure and ground state.", "The crystal lies 78 meV per atom above another structure of this formula, a measured one (COD 9008997) in space group P6_3/mmc, whose strongest bonds, judged by their lengths, form layers."]}, "run_times": {"this_property": ["Our DFT code, r²SCAN single point (4 atoms, 486 k-points): 4 s on 4 vCPUs (AMD EPYC).", "Our DFT code, HSE06 single point with band energies, 2 runs (4 atoms, 320 k-points, bands at 1 k-point): 5 to 6 s each on 16 vCPUs (AMD EPYC).", "Our DFT code, r²SCAN single point with band energies (4 atoms, 1,008 k-points, bands at 4 k-points): 5 s on 4 vCPUs (AMD EPYC).", "Our DFT code, r²SCAN DFPT Γ-point phonons, permittivity and Born charges with their ground state (4 atoms, 486 k-points, further k-points of its own for the field's response): 9 s on 4 vCPUs (AMD EPYC).", "pydefect, finite-size charge corrections, 27 runs: 2 to 4 s each on 4 vCPUs (AMD EPYC), summing to 68 s.", "Its runs, timed or not, include those on the perfect crystal, and the semilocal search for the defect's structures."]}}